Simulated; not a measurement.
{"formula": "LaCu3Si2", "space_group": "C2/m", "property": "relaxed structure and formation energy", "method": {"name": "r²SCAN", "program": "dft", "known_error": "On alloys and other crystals with few anions or none in our tests, it missed measured formation enthalpies by 0.05 eV per atom and volumes by 1.5% on average. Its competing phases and elements may have used any of our builds. Put on one zero, their energies agreed within 0.13 meV per atom in nine of ten, but about one magnetic run in fifty ended in another state."}, "notes": ["A learned potential took the relaxation's first steps, and DFT finished it. No distortion of lower symmetry was looked for, except any that an order of spins or orbitals brings, so the crystal may be unstable against one.", "The hull is built from a list of measured and predicted phases of these elements, in the same method. Most of those were relaxed by a learned potential and then loosely by DFT, which in a few left the potential's cell as it was.", "In our tests the cohesive energies of 22 transition metals missed by 0.4 eV per atom on average, and a compound carries its elements' errors in proportion.", "The states at the Fermi level are averaged over about 0.1 eV.", "A label such as Cu1 counts that element's sites, in the structure's order.", "The formation energy is relative to double hcp La, fcc Cu and diamond Si.", "Our list of phases has no other structure of this formula, so none was compared."], "values": {"formation_energy_eV_per_atom": -0.46, "energy_above_hull_meV_per_atom": 53, "cohesive_energy_eV_per_atom": 4.62, "band_gap_eV": 0.0, "states_at_fermi_level_per_eV_per_atom": 0.31, "unenhanced_sommerfeld_coefficient_mJ_per_K2_per_mol_of_atoms": 0.74, "density_g_per_cm3": 6.53, "volume_Å3_per_atom": 16.35, "magnetic_order": "none", "dimensions_of_bonding": 3, "is_polar": false, "nearest_neighbours_Å": {"Cu–Si": 2.36, "La–Si": 3.13}, "neighbours": {"La": "7 Si (4 at 3.13, 1 at 3.20 and 2 at 3.22 Å), 8 Cu at 3.19 to 3.52 Å and 4 La (2 at 4.01 and 2 at 4.03 Å) [1 more Si at 3.97 Å]", "Cu1": "3 Si (2 at 2.36 and 1 at 2.40 Å), 7 Cu at 2.47 to 2.94 Å and 2 La at 3.23 and 3.27 Å [1 more Si at 3.14 Å]", "Cu2": "4 Si (1 at 2.39, 1 at 2.43 and 2 at 2.51 Å), 5 Cu (1 at 2.46, 2 at 2.68 and 2 at 2.94 Å) and 3 La (2 at 3.19 and 1 at 3.26 Å)", "Cu3": "3 Si (1 at 2.37 and 2 at 2.44 Å), 6 Cu at 2.46 to 2.78 Å and 3 La (2 at 3.40 and 1 at 3.52 Å) [1 more Si at 3.13 Å]", "Si1": "6 Cu at 2.39 to 2.51 Å and 3 La (2 at 3.13 and 1 at 3.20 Å) [1 more Cu at 3.14 Å]", "Si2": "4 Cu (2 at 2.36, 1 at 2.37 and 1 at 2.43 Å), 1 Si at 2.39 Å and 4 La (2 at 3.13 and 2 at 3.22 Å) [1 more Cu at 3.13 Å]"}, "lowest_mixture_of_other_formulas": [{"formula": "LaCu2Si2", "space_group": "I4/mmm", "share_of_atoms": 0.833, "formation_energy_eV_per_atom": -0.615, "structure_is_from": "the Materials Project"}, {"formula": "Cu", "share_of_atoms": 0.167}], "energy_above_that_mixture_meV_per_atom": 53}, "structure": {"cell": {"a": 15.031, "b": 4.011, "c": 7.13, "beta": 114.08}, "sites": [["La", "4i", 0.1542, 0, 0.0785], ["Cu", "4i", 0.0301, 0, 0.3626], ["Cu", "4i", 0.315, 0, 0.5529], ["Cu", "4i", 0.4094, 0, 0.3409], ["Si", "4i", 0.1826, 0, 0.6572], ["Si", "4i", 0.4798, 0, 0.8194]], "relaxed_in": "r²SCAN", "before_relaxation": {"source": "a calculated one from the Alexandria database", "space_group": "C2/m", "cell": {"a": 15.063, "b": 4.034, "c": 7.187, "beta": 114.24}, "sites": [["La", "4i", 0.1534, 0, 0.0766], ["Cu", "4i", 0.0321, 0, 0.3641], ["Cu", "4i", 0.3156, 0, 0.5538], ["Cu", "4i", 0.407, 0, 0.3325], ["Si", "4i", 0.1842, 0, 0.6629], ["Si", "4i", 0.4799, 0, 0.8215]]}}, "notes_on_the_results": {"notes": ["The relaxed crystal is itself among the listed phases, one from Alexandria.", "No lower state came from starting with parallel spins."]}, "run_times": {"relaxation_and_ground_state": ["The learned potential PET-MAD, first guess at the structure, which DFT may not use (12 atoms): 10 s on 4 vCPUs (Intel Xeon).", "r²SCAN single point, 2 runs (12 atoms): 14 s (160 k-points, light settings) and 17 s (48 k-points, spin-polarised) on 4 vCPUs (AMD EPYC).", "r²SCAN single point, 3 runs (12 atoms): from 8 s (160 k-points, spin-polarised, light settings) to 14 s (480 k-points) on 16 vCPUs (AMD EPYC), summing to 35 s.", "r²SCAN relaxation, 2 runs (12 atoms): 15 s (192 k-points, 5 steps) and 19 s (480 k-points, 3 steps) on 16 vCPUs (AMD EPYC).", "r²SCAN single point with band energies (12 atoms, 240 k-points, bands at 333 k-points): 17 s on 16 vCPUs (AMD EPYC).", "Together these used 26 vCPU-minutes."]}}